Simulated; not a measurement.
{"formula": "Bi4Si3O12", "space_group": "I-43d", "property": "relaxed structure and ground state", "method": {"name": "vdW-DF2", "program": "VASP 6.6.1", "in_general": "The crystal is relaxed with density functional theory in VASP, a plane-wave PAW code, using vdW-DF2, a nonlocal van der Waals functional, with spin. DFT starts from a learned potential's guess (PET-MAD or PET-OMat) where that lies near the starting structure, and from the starting structure too where the guess goes far. A few collinear magnetic orders are tried wherever a moment survives, and the relaxation keeps the starting symmetry unless such an order lowers it. All this is at 0 K, for perfectly ordered crystals, without zero-point energy, spin–orbit coupling or a Hubbard U. VASP gives the energies, forces and stresses, and our own optimiser moves the atoms and the cell, with the stress corrected for the finite cutoff.", "caveats": ["Spin–orbit coupling, which is left out, may narrow this gap. In our tests on 266 insulators with bismuth, pooled over methods from PBE and r²SCAN to hybrids and G₀W₀, it took 0.45 eV off the gap in the median, and up to 1.7."]}, "values": {"volume_Å3_per_atom": 15.57, "density_g_per_cm3": 6.24, "formation_energy_eV_per_atom": -2.185, "band_gap_eV": 3.72, "least_direct_gap_eV": 3.81, "magnetic_order": "none"}, "structure": {"cell": {"a": 10.577}, "sites": [["Bi", "16c", 0.0845, 0.0845, 0.0845], ["Si", "12a", 0.375, 0, 0.25], ["O", "48e", 0.04, 0.118, 0.6921]], "relaxed_in": "vdW-DF2", "starting_structure": "a measured one from the Crystallography Open Database", "before_relaxation": {"space_group": "I-43d", "cell": {"a": 10.287}, "sites": [["Bi", "16c", 0.0849, 0.0849, 0.0849], ["Si", "12a", 0.375, 0, 0.25], ["O", "48e", 0.0389, 0.119, 0.691]]}}, "measured": ["Measured at an unlisted temperature: a = 10.287 Å (Zeitschrift für Kristallographie 212, 48, 1997; COD 9011510). The relaxed volume is 8.7% larger. In the measured cell, the relaxed fractional coordinates put every atom within 0.02 Å of its measured place."], "notes_on_the_results": {"notes": ["Relaxed Bi₄Si₃O₁₂: space group I-43d, 38 atoms in the primitive cell, 15.57 Å³ per atom, 6.24 g/cm³", "Neighbours: Bi has 6 O (3 at 2.25 and 3 at 2.66 Å). Si has 4 O at 1.66 Å [SiO₄ tetrahedron, angles 107 to 114°]. O has 1 Si at 1.66 Å and 2 Bi at 2.25 and 2.66 Å. The shortest Bi–Si distance is 3.65 Å and Bi–Bi 3.93 Å.", "Formation energy: −2.185 eV per atom, from rhombohedral Bi (space group R-3m), Si (space group Fd-3m) and O₂ molecules.", "Magnetism: no moments survive from a start with parallel spins.", "Band gap (vdW-DF2): 3.72 eV, indirect, from H to a point near k = (0.5, 0, 0). At their nearest, the two edges' k-points lie 0.30 Å⁻¹ apart. The least direct gap is 3.81 eV, at a point near k = (0.67, 0, 0). Spin–orbit coupling, which is left out, may narrow this gap. In our tests on 266 insulators with bismuth, pooled over methods from PBE and r²SCAN to hybrids and G₀W₀, it took 0.45 eV off the gap in the median, and up to 1.7. Here k is in the reciprocal axes of the conventional cell."]}, "run_times": {"this_calculation": ["The learned potential PET-MAD, first guess at the structure, which DFT may not use (38 atoms): 10 s on 4 vCPUs (AMD EPYC).", "VASP, vdW-DF2 single point, 2 runs (38 atoms): 84 s (2×2×2 k-mesh, spin-polarised, light settings) and 5.3 min (32 k-points) on 32 vCPUs (AMD EPYC).", "The learned potential PET-OMat, finite-difference Hessian to precondition DFT's relaxation (38 atoms): 7 s on 4 vCPUs (AMD EPYC).", "VASP, vdW-DF2 relaxation (38 atoms, 2×2×2 k-mesh, 4 steps): 5.9 min on 32 vCPUs (AMD EPYC).", "VASP, vdW-DF2 single point with band energies (38 atoms, 3×3×3 k-mesh, bands at 40 k-points): 7.0 min on 32 vCPUs (Intel Xeon).", "Together these used 10 vCPU-hours."]}}